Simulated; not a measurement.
{"formula": "CaLaMg2Au4", "space_group": "P4/mmm", "property": "Mössbauer parameters", "of": {"nucleus": "197Au"}, "method": {"name": "r²SCAN", "program": "dft", "known_error": "Those of linear gold(I) were 11 to 38% too small, and those of square-planar gold(III) up to 1.9 mm/s off, most of all where the measured one is near zero."}, "notes": ["Spin–orbit coupling is left out, which can move the gradients at and beside Au. In our tests it moved some heavy elements' by next to nothing, and Bi's in Bi₂Se₃ by over half.", "The line was fitted to shifts from −1.47 to +2.45 mm/s, so one outside that range may be further off."], "values": {"sites": {"Au": {"isomer_shift_mm_per_s": null, "quadrupole_splitting_mm_per_s": 0.16, "Vzz_1e21_V_per_m2": 1.46, "asymmetry": 0.64, "Vzz_axis": "at right angles to c"}}}, "structure": {"cell": {"a": 5.001, "c": 7.009}, "sites": [["Ca", "1a", 0, 0, 0], ["La", "1d", 0.5, 0.5, 0.5], ["Mg", "1b", 0, 0, 0.5], ["Mg", "1c", 0.5, 0.5, 0], ["Au", "4i", 0, 0.5, 0.2368]], "relaxed_in": "r²SCAN", "starting_structure": "a calculated one from the Open Quantum Materials Database"}, "ground_state": {"method": "r²SCAN", "program": "dft", "energy_above_hull_meV_per_atom": 67, "magnetic_order": "none"}, "notes_on_the_results": {"notes": ["The parameters are for atoms at rest. Velocities are for the γ ray of 77.3 keV. The splitting has the sign of eQVzz, for the ground level's tabulated quadrupole moment Q of +547 mb (Stone, IAEA, INDC(NDS)-0833, 2021).", "At Au the isomer shift comes out as +6.05 mm/s.", "At Au, a coarser mesh of k-points changes the quadrupole splitting by 0.03 mm/s.", "By Löwdin's projections in the DFT code, Au's d orbitals hold 9.72 electrons, and dxy + dx²−y² − (dxz + dyz)/2 − dz² is +0.02, with z along the axis of Vzz. These counts move charge from anions to cations, so they compare only between sites with like neighbours, and to about 0.03 electron. A positive imbalance makes Vzz more positive, but uneven p orbitals, which aren't counted, often outweigh it.", "The isomer shift is against a source in Pt, from the density at the nucleus by a straight line that is fitted to the measured shifts of 12 sites. It misses those by nearly a fifth of their range, so the shift isn't given as a value."]}, "run_times": {"this_property": ["r²SCAN single point with electric field gradients (8 atoms, 2,268 k-points): 67 s on 4 vCPUs (Intel Xeon).", "r²SCAN single point with electric field gradients on a coarser k-mesh as a check (8 atoms, 1,134 k-points): 66 s on 4 vCPUs (Intel Xeon).", "r²SCAN single point (8 atoms, 490 k-points): 13 s on 4 vCPUs (AMD EPYC).", "Together these used 9.7 vCPU-minutes."]}}